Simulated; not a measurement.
{"step": "CCCC* → CCC* + C*", "face": "Al₃Ta(110)", "about": "Part of a survey of atoms and small clusters of C, B, Si and P, some with N or O, which a precursor or co-reactant might leave in the thermal atomic layer deposition of Al3Ta on itself. The slab was cut from the crystal at rev-vdW-DF2's lattice (a = 3.846, c = 8.550 Å), and is 8.1 Å thick, with its lowest 57% of atoms held and Al outermost. In rev-vdW-DF2 it had the lowest surface energy of 23 endings of 9 low-index faces that aren't polar, each in its smallest cell, at chemical potentials midway between those of the film's equilibria with its two neighbouring solids. In rev-vdW-DF2's tests of this slab with Cl, CO and an adatom, a finer k-mesh than the energies' moved an energy of adsorption by up to 0.01 eV (0.7%), a wider cell (where the site was the same) by 0.01 eV (0.6%), and more held layers by 0.04 eV (2.3%), where the percentages are of those energies' mean size.", "method": "Plane-wave PAW DFT in our DFT code. rev-vdW-DF2 made the structures and vibrations, from starts that learned potentials proposed, and r²SCAN+rVV10, optB88-vdW and RPBE are single points on those structures. optB88-vdW is close kin to rev-vdW-DF2, so their agreement shows little, and RPBE has no dispersion, so it binds large fragments too weakly. A star marks what is adsorbed. Each fragment is alone in its cell on a clean face, where a film that grows is crowded and rough. Energies are electronic, with no zero-point energy unless they say so. The slab is Al66Ta18, with its lowest 48 atoms held, in a cell of 1.40 nm² by 22.5 Å, with a dipole correction. Its k-mesh is 2×2 shifted for structures and 3×3 for energies, which are extrapolated from a Gaussian smearing of 0.2 eV. Each energy had a search for lower electronic states. rev-vdW-DF2's also tested for a magnet, and the other methods have spin only where it found one. Wavenumbers are with the slab held still, so by the reduced mass the stretch of a bond to one of its atoms is too low, by up to about half where that atom is much the lighter. Reactants and products are each at their lowest found, and apart, from runs that aren't among those timed here. Atoms count as bonded within 1.22 times the sum of their covalent radii plus 0.1 Å, and hollows of different stacking aren't told apart.", "search": "The learned potential PET-MAD began 18 scans and 40 guesses with the bonds half made, and refined the lowest, which it also tried at 24 other places. Another learned potential climbed from 32 copies of the lowest tops. DFT tried 2 of the lowest paths, and a lower one may exist. Moves between sites and conformers are taken to be faster than the step. One calculator jumped between all these structures, which is the likely cause of any warning on its trajectory's energy.", "known_errors": ["Against 15 barriers of small molecules on Ru, Rh, Ir and NiAl, derived from measurements (three are those of functionals that match molecular beams, one of them RPBE), the mean absolute error was 0.41 eV (46% of the mean size) in rev-vdW-DF2, 0.50 (55%) in r²SCAN+rVV10, 0.35 (39%) in optB88-vdW and 0.16 (18%) in RPBE. On average rev-vdW-DF2 put the 7 from the gas 0.56 eV (77%) too low, the 5 splittings on the surface 0.29 eV (31%) too low and the 3 recombinations 0.28 eV (22%) too high. In rev-vdW-DF2, 29 differences between them of over 0.2 eV (0.87 on average) were 58% off, and 86% had the right sign. So rev-vdW-DF2 missed our pass mark (0.2 eV and 25%, with differences under 50% off and 85% right in sign). RPBE met it. Trends between faces are barely tested. No measured case had a halogen, a precursor or a large ligand, or was on Mo or a silicide.", "No measured case had B, Si, P, a bare cluster or a C–C scission, and the error in an energy of formation grows with each atom.", "A random 162 steps were searched again on PET-MAD alone, about three times as hard and from another seed. In rev-vdW-DF2 its top was over 0.1 eV lower (about 14% of a typical barrier) in 24, and that much higher in 11. Only 10 of the lower ones were converged saddles that lead to the products, and those were at most 0.5 eV lower.", "As a test of the program alone, VASP made r²SCAN+rVV10 single points on the same structures for 1099 steps of smaller fragments without spin. Its barriers differed from our DFT code's by a mean 0.004 eV (0.6% of their mean size), and by at most 0.03."], "outcome": "The top is a saddle that was converged on DFT's forces, with a negative curvature along its mode. DFT relaxations from its two sides gave the structures before and after it. Those could stop at 0.05 eV/Å, so either may be a shelf and no true minimum.", "top_above_the_reactants_eV": {"rev-vdW-DF2": 1.52, "r²SCAN+rVV10": 1.41, "optB88-vdW": 1.51, "RPBE": 1.45, "range": "0.11 eV, 7% of their mean size (0.11 eV without RPBE)"}, "reaction_energy_eV": {"rev-vdW-DF2": -0.49, "r²SCAN+rVV10": -0.81, "optB88-vdW": -0.59, "RPBE": -0.71, "range": "0.32 eV, 49% of their mean size (0.32 eV without RPBE)", "signs": "agree"}, "rates": {"about": "By transition-state theory, at kT/h over the highest in free energy of the top and the two sides, with no tunnelling, diffusion or count of equivalent paths. Where two fragments meet, a constant is per site, and is to be multiplied by both coverages. The adsorbate's atoms vibrate harmonically on a rigid slab, with imaginary modes and those under 50 cm⁻¹ raised to that, which understates the entropy of what is loosely bound.", "°C": [200, 300, 400], "forward": {"rev-vdW-DF2_zero_point_change_to_the_top_eV": -0.07, "rev-vdW-DF2_prefactor_over_the_top_at_300_°C_per_s": "1.8e+13", "log10_rate_constant_per_s": {"rev-vdW-DF2": [-2.3, 0.5, 2.5], "r²SCAN+rVV10": [-1.1, 1.5, 3.3], "optB88-vdW": [-2.2, 0.6, 2.6], "RPBE": [-1.6, 1.1, 3.0], "range": [1.2, 1.0, 0.8], "range_without_RPBE": [1.2, 1.0, 0.8]}}, "backward": {"rev-vdW-DF2_zero_point_change_to_the_top_eV": -0.06, "rev-vdW-DF2_prefactor_over_the_top_at_300_°C_per_s": "1.1e+13", "log10_rate_constant_per_s": {"rev-vdW-DF2": [-7.8, -4.1, -1.5], "r²SCAN+rVV10": [-10.0, -5.9, -3.0], "optB88-vdW": [-8.8, -4.9, -2.2], "RPBE": [-9.4, -5.4, -2.6], "range": [2.2, 1.8, 1.5], "range_without_RPBE": [2.2, 1.8, 1.5]}}}, "in_rev-vdW-DF2": {"apart": {"CCCC*": "C to 2 Al and 1 Ta (×2); C to 1 Al and 1 Ta (×2)", "C*": "C to 3 Al and 1 Ta", "CCC*": "C to 2 Al and 1 Ta (×2); C to 1 Ta"}, "along_the_path": {"before": {"eV_against_the_top_on_the_structures_mesh": -1.46, "parting_C1–C2_Å": 1.42, "bonded": "C to 2 Al and 1 Ta (×2); C to 1 Al and 1 Ta (×2)"}, "top": {"eV_against_the_top_on_the_structures_mesh": 0.0, "parting_C1–C2_Å": 2.12, "bonded": "C to 3 Al and 1 Ta; C to 2 Al and 1 Ta (×2); C to 1 Al and 1 Ta"}, "after": {"eV_against_the_top_on_the_structures_mesh": -0.47, "parting_C1–C2_Å": 2.83, "bonded": "C to 3 Al and 1 Ta; C to 2 Al; C to 1 Al and 1 Ta; C to 2 Al and 1 Ta"}}, "at_the_top": {"bonds_to_the_slab_Å": {"C1–Al(s)": [1.97, 2.03, 2.19], "C1–Ta(s)": [2.08], "C2–Al(s)": [1.95, 2.11], "C2–Ta(s)": [2.49], "C3–Al(s)": [2.13], "C3–Ta(s)": [2.39], "C4–Al(s)": [1.91, 2.1], "C4–Ta(s)": [2.34]}, "own_bonds_Å": {"C2–C3": 1.34, "C3–C4": 1.37}, "bader_charge_e": "not given, as its basins were doubtful", "work_function_eV": {"clean": 4.01, "with_it": 4.08}, "d_band_centre_of_the_bonded_atoms_when_clean_eV": 0.47, "largest_move_of_a_slab_atom_Å": 0.61, "wavenumbers_cm-1": "329i 281 301 375 396 419 475 512 526 580 1138 1575", "structure_Å": "C1 0.00 0.00 0.20; C2 -1.50 -1.28 0.99; C3 -2.61 -0.53 0.88; C4 -3.07 0.65 0.37; Ta(s) -1.53 -0.11 -1.21; Al(s) 1.38 -0.08 -1.20; Al(s) 0.03 -2.18 0.19; Al(s) -0.08 2.03 0.23; Al(s) -2.99 -2.47 0.08; Al(s) -4.28 -0.16 -1.14; Al(s) -2.80 2.54 0.36"}}, "run_times": ["a search for a fragment's poses with the learned potential PET-MAD (88 atoms): 521 s on 16 vCPUs (Intel Xeon).", "a search for a step's saddles with the learned potential PET-MAD (88 atoms): 393 s on 16 vCPUs (AMD EPYC).", "rev-vdW-DF2 search for a saddle and its ends in our DFT code, with the learned potential PET-MAD choosing the steps, 2 runs (88 atoms): 499 to 624 s each on 16 vCPUs (Intel Xeon).", "rev-vdW-DF2 relaxation of a slab in our DFT code (84 atoms): 35 s on 16 vCPUs (AMD EPYC).", "rev-vdW-DF2 single point on a slab in our DFT code, with a search for lower electronic states, 3 runs (84 to 88 atoms): 15 to 180 s each on 16 vCPUs (AMD EPYC).", "r²SCAN+rVV10 single point on a slab in our DFT code, with a search for lower electronic states, 2 runs (84 to 88 atoms): 89 to 181 s each on 16 vCPUs (AMD EPYC, Intel Xeon).", "optB88-vdW single point on a slab in our DFT code, with a search for lower electronic states, 2 runs (84 to 88 atoms): 40 to 43 s each on 16 vCPUs (AMD EPYC).", "RPBE single point on a slab in our DFT code, with a search for lower electronic states, 2 runs (84 to 88 atoms): 25 to 144 s each on 16 vCPUs (AMD EPYC, Intel Xeon).", "searches for saddles and their ends with a learned potential, and not DFT (88 atoms): 15 s on one shared H100.", "rev-vdW-DF2 force constants of an adsorbate by finite differences in our DFT code (88 atoms): 346 s on 16 vCPUs (AMD EPYC)."]}